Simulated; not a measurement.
{"formula": "TaMn12", "space_group": "Fmm2", "property": "orbital make-up of the electronic states", "method": {"name": "r²SCAN, with Löwdin's projections of the states", "program": "our DFT code", "known_error": "In our tests on 61 crystals, our DFT code and VASP agreed within 0.05 eV on a centre and 1 point on a share nine times in ten, but another choice of orbitals often changes a share by 10 to 60% of itself, and typically moves a centre by 0.1 eV, or by 0.3 for an early metal's d and 0.7 for a metal's p."}, "notes": ["Our DFT code projects the states on free atoms' orbitals, made orthogonal by Löwdin's method, and our own script averages over energy, so counts and shares are approximate.", "A shell's centre is the mean energy of the middle 80% of its filled states, over all its element's atoms, and its marks are the means around their 10% and 90% points. Its count includes its share of the bonds, so a formally empty shell has one too.", "Energies are from the Fermi level, and states are counted down to −12 eV, or −17 for Ta 5d. A shell may have gaps between its marks, so its centre is a mean and needn't be a level. Weight in a distant band can pull a mark far out, and the centre too.", "Densities of states are of both spins, and are converged to about 5%, except beside narrow peaks and in dips. Those at the Fermi level are averaged over about 0.1 eV, so beside a steep edge they take in its tail.", "The rest of the states lies in shells that aren't named, such as most elements' outer s, or in no orbital, as between the atoms. Most metals' empty p shells aren't projected on, so their neighbours' counts and shares take in part of that weight.", "These states are calculated without spin–orbit coupling, which would split Ta 5d.", "The remaining notes are on the crystal's structure and ground state.", "r²SCAN can give a metal moments that are too large, or that the real one lacks, and can choose the wrong order.", "r²SCAN's large moments on Mn made several metals' volumes over 5% too large in our tests."], "caution": "The crystal's structure or ground state is in some doubt; see the notes after the results.", "values": {"filled_shells": {"Ta 5d": {"electrons_per_atom": 4.2, "centre_eV": -1.98, "lower_mark_eV": -4.5, "upper_mark_eV": -0.5}, "Mn 3d": {"electrons_per_atom": 5.7, "centre_eV": -3.01, "lower_mark_eV": -4.6, "upper_mark_eV": -1.0}}, "states_at_the_fermi_level_per_eV_per_atom": 0.63, "mean_states_per_eV_per_atom_in_ranges_from_the_fermi_level": {"−1.5 to 0 eV": 0.84, "−0.3 to 0 eV": 0.53, "0 to 0.3 eV": 0.91, "0 to 1.5 eV": 1.23}, "shares_at_the_fermi_level_percent": {"Mn 3d": 77, "Ta 5d": 10, "the rest": 14}, "states_at_the_fermi_level_per_eV_per_atom_of_its_element": {"Ta 5d": 0.8, "Mn 3d": 0.52}}, "structure": {"cell": {"a": 4.871, "b": 12.082, "c": 12.209}, "sites": [["Ta", "4a", 0, 0, 0], ["Mn", "8b", 0.25, 0.25, 0.0186], ["Mn", "8c", 0, 0.1059, 0.6198], ["Mn", "8c", 0, 0.1091, 0.407], ["Mn", "8c", 0, 0.1712, 0.1884], ["Mn", "8c", 0, 0.1824, 0.8355], ["Mn", "8d", 0.2451, 0, 0.7664]], "relaxed_in": "r²SCAN", "starting_structure": "a calculated one from the Open Quantum Materials Database"}, "ground_state": {"method": "r²SCAN", "program": "our DFT code", "energy_above_hull_meV_per_atom": 138, "magnetic_order": "ferrimagnetic", "kind_of_order_is_decided_in_this_method": false}, "notes_on_the_results": {"notes": ["Within 1.5 eV of the Fermi level the density of states, per eV and atom and averaged over about 0.1 eV, is highest (1.51) at +1.05 eV. Within 1.5 eV of the Fermi level it is lowest (0.49) at −0.15 eV.", "The remaining notes are on the crystal's structure and ground state.", "The crystal's relaxation began in space group I4/mmm with 13 atoms in the primitive cell, and didn't keep that symmetry.", "The magnetic order is undecided, since the lowest states are too close to rank with confidence.", "A non-collinear magnetic order, of which none was calculated, is likely to be lower."]}, "run_times": {"this_property": ["Our DFT code, r²SCAN single point with density of states (13 atoms, 9×9×9 k-mesh, 16×16×16 k-mesh for the density of states, spin-polarised): 9.1 min on 16 vCPUs (Intel Xeon)."]}}